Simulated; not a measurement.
{"formula": "Sr2Au4SnGe3", "space_group": "P-4m2", "property": "Mössbauer parameters", "of": {"nucleus": "197Au"}, "method": {"name": "r²SCAN", "program": "dft", "known_error": "Those of linear gold(I) were 11 to 38% too small, and those of square-planar gold(III) up to 1.9 mm/s off, most of all where the measured one is near zero."}, "notes": ["Spin–orbit coupling is left out, which can move the gradients at and beside Au and Sn. In our tests it moved some heavy elements' by next to nothing, and Bi's in Bi₂Se₃ by over half.", "The line was fitted to shifts from −1.47 to +2.45 mm/s, so one outside that range may be further off."], "structure": {"cell": {"a": 4.523, "c": 10.94}, "sites": [["Sr", "2g", 0, 0.5, 0.2373], ["Au", "1a", 0, 0, 0], ["Au", "1b", 0.5, 0.5, 0], ["Au", "2g", 0, 0.5, 0.6444], ["Sn", "1c", 0.5, 0.5, 0.5], ["Ge", "1d", 0, 0, 0.5], ["Ge", "2g", 0, 0.5, 0.8752]], "relaxed_in": "r²SCAN", "starting_structure": "a calculated one from the Alexandria database"}, "values": {"sites": {"Au1": {"isomer_shift_mm_per_s": null, "quadrupole_splitting_mm_per_s": -0.4, "Vzz_1e21_V_per_m2": -3.76, "asymmetry": 0, "Vzz_axis": "along c"}, "Au2": {"isomer_shift_mm_per_s": null, "quadrupole_splitting_mm_per_s": -0.37, "Vzz_1e21_V_per_m2": -3.45, "asymmetry": 0, "Vzz_axis": "along c"}, "Au3": {"isomer_shift_mm_per_s": null, "quadrupole_splitting_mm_per_s": -0.87, "Vzz_1e21_V_per_m2": -7.6, "asymmetry": 0.69, "Vzz_axis": "along c (towards a neighbouring Ge)"}}}, "ground_state": {"method": "r²SCAN", "program": "dft", "energy_above_hull_meV_per_atom": 9, "magnetic_order": "none"}, "notes_on_the_results": {"notes": ["The parameters are for atoms at rest. Velocities are for the γ ray of 77.3 keV. The splitting has the sign of eQVzz, for the ground level's tabulated quadrupole moment Q of +547 mb (Stone, IAEA, INDC(NDS)-0833, 2021). A site's number counts its element's sites in the structure's order.", "At Au1 the isomer shift comes out as +2.42 mm/s.", "At Au2 the isomer shift comes out as +2.44 mm/s.", "At Au3 the isomer shift comes out as +3.72 mm/s.", "By Löwdin's projections in the DFT code, Au1's d orbitals hold 9.61 electrons, and dxy + dx²−y² − (dxz + dyz)/2 − dz² is +0.01, with z along the axis of Vzz; Au2's d orbitals hold 9.61 electrons, and dxy + dx²−y² − (dxz + dyz)/2 − dz² is +0.01, with z along the axis of Vzz; Au3's d orbitals hold 9.58 electrons, and dxy + dx²−y² − (dxz + dyz)/2 − dz² is +0.02, with z along the axis of Vzz. These counts move charge from anions to cations, so they compare only between sites with like neighbours, and to about 0.03 electron. A positive imbalance makes Vzz more positive, but uneven p orbitals, which aren't counted, often outweigh it.", "The isomer shift is against a source in Pt, from the density at the nucleus by a straight line that is fitted to the measured shifts of 12 sites. It misses those by nearly a fifth of their range, so the shift isn't given as a value."]}, "run_times": {"this_property": ["r²SCAN single point with electric field gradients (10 atoms, 1,690 k-points): 2.8 min on 4 vCPUs (Intel Xeon).", "r²SCAN single point with electric field gradients on a coarser k-mesh as a check (10 atoms, 784 k-points): 1.8 min on 4 vCPUs (Intel Xeon).", "r²SCAN single point (10 atoms, 384 k-points): 44 s on 4 vCPUs (AMD EPYC).", "Together these used 21 vCPU-minutes."]}}